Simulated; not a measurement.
{"formula": "CoFe2O4", "space_group": "Fd-3m", "property": "Raman spectrum", "method": {"name": "harmonic modes at Γ, from force constants by displacements in r²SCAN+U", "program": "The DFT code, with our own scripts for the modes and their symmetries", "known_error": "In our tests on 11 magnets with a gap, ten of them with a U, half of 62 measured Raman lines were met within 1.2%, and nine in ten within 3.8%."}, "notes": ["Only a few kinds of bond are examined in naming a mode's motion, so it may also stretch others.", "Scattering by magnons is left out.", "The remaining notes are on the crystal's structure and ground state.", "In our tests on oxides, the gap in r²SCAN with a U missed measured ones by 0.5 eV on average, and was about as often too wide as too narrow.", "r²SCAN+U can choose the wrong magnetic order, or give one to a crystal that really has none."], "caution": "The crystal's structure or ground state is in some doubt; see the notes after the results.", "structure": {"origin_choice": 2, "cell": {"a": 8.453}, "sites": [["Co", "8a", 0.125, 0.125, 0.125], ["Fe", "16d", 0.5, 0.5, 0.5], ["O", "32e", 0.2598, 0.2598, 0.2598]], "relaxed_in": "r²SCAN+U (U = 2.3 eV on Co and 2.5 eV on Fe)", "starting_structure": "a calculated one from the Materials Project"}, "values": {"lines_allowed_by_symmetry": 5, "strongest_line_cm-1": null, "strongest_line_percent_of_area": null, "strongest_line_efficiency_1e-9_per_cm_per_sr": null, "total_efficiency_1e-9_per_cm_per_sr": null, "lines": [{"frequency_cm-1": 191, "symmetry": "T2g", "kinetic_energy_and_motion": "Co 91%"}, {"frequency_cm-1": 351, "symmetry": "Eg", "kinetic_energy_and_motion": "O 100%; stretches Fe–O"}, {"frequency_cm-1": 465, "symmetry": "T2g", "kinetic_energy_and_motion": "O 93%"}, {"frequency_cm-1": 571, "symmetry": "T2g", "kinetic_energy_and_motion": "O 99%; stretches Fe–O"}, {"frequency_cm-1": 659, "symmetry": "A1g", "kinetic_energy_and_motion": "O 100%; stretches Co–O and Fe–O"}], "optical_modes_by_where_symmetry_allows_them": {"Raman": "A1g + Eg + 3T2g", "infrared": "4T1u", "neither Raman nor infrared": "2A2u + 2Eu + T1g + 2T2u"}}, "ground_state": {"method": "r²SCAN+U", "program": "dft", "energy_above_hull_meV_per_atom": 11, "magnetic_order": "ferrimagnetic"}, "notes_on_the_results": {"notes": ["The lines' areas aren't calculated. The DFT code gives a magnet's only in a GGA, and in PBEsol without a U this one has no gap, or almost none.", "A separate calculation of its harmonic spectrum, by frozen waves, found no imaginary mode at its own wavevectors.", "The remaining notes are on the crystal's structure and ground state.", "The crystal lies 11 meV per atom above another structure of this formula, one from the Materials Project in space group Imma."]}, "run_times": {"this_property": ["r²SCAN+U finite-difference Γ-point phonons with their ground state (14 atoms, 5×5×5 k-mesh, spin-polarised): 65 s on 16 vCPUs (AMD EPYC).", "PBEsol single point (14 atoms, 4×4×4 k-mesh, spin-polarised): 5 s on 4 vCPUs (AMD EPYC).", "Together these used 18 vCPU-minutes."]}}